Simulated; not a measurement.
{"material": "amorphous SiO₂/largely crystalline HfO₂ with an oxide layer of 50% Po and 50% Y, at 3.6×10¹⁴ cations/cm²", "family": "thinner and thicker dipole layers between amorphous silica and largely crystalline hafnia", "design": {"dopant": "Y", "codopant": "Po", "share": 50, "cations": 4}, "added_cations_1e14_per_cm2": {"Po": 1.81, "Y": 1.81}, "method": "Learned potentials made this structure. NEP89 quenched the two films, and PET-MAD relaxed them, and then, with every mass set to 25 u, melted the middle of the stack at 5000 K, held it at 3200 K for 4.5 ps, cooled it to 1400 K in 9 ps and then to 100 K, and relaxed it. r²SCAN at 500 eV (PAW, Γ point, dipole correction) then relaxed it for up to 12 steps, towards 0.12 eV/Å. Atoms tagged 0 stayed where the potentials put them, and those tagged 2 moved as one body. The undoped stacks' and crystalline oxides' values were calculated beforehand in the DFT code, with the same PAW files. A threshold shift is the vacuum step of a blank, which is the same stack with a layer of HfO₂, less this stack's. The blank's layer has as many cations as this one. What HSE06 adds to the blank is taken from a blank with eight. No cell was tested for whether bonds still join the silica to the hafnia.", "check_against_measurements": "At this dose the method failed its check. With La, Al and Y, mean shifts from the blank were 0.165 V off, where predicting no shift gives 0.166, though the three came out in the measured order. From the stack with no layer, which wasn't the check's zero, they were 0.05 V off. The measured values were interpolated or scaled from other doses, and the other elements and quantities are unchecked at this one. No measured shift was compared for Po. Measured with Y alone, in other stacks: −0.14 V for 0.1 nm of its oxide, and −0.22 V for 0.7 nm (Zheng et al., IEEE Transactions on Electron Devices, 2022).", "limits": "There is no silicon channel, gate metal or fixed charge, and the layer was put at the interface by hand. The potentials have no explicit long-range electrostatics. PET-MAD's energies favour large dipoles more than r²SCAN's do, so it probably exaggerates differences between layers. The slab's free faces can set its gap. The melt's height is fixed by an assumed volume for each oxide, which the added thickness mostly repeats.", "note": "This is one small glass. Its step scatters from glass to glass by 0.6 to 1.2 V, depending on the layer, so only the mean of many is a prediction. A state's shares are as the DFT code divides it among the atoms, and another division would give other shares.", "zero_of_the_shifts": "The blank only adds HfO₂ to HfO₂, which should shift nothing, yet its vacuum step lies 0.21 ± 0.05 V from that of the stack with no layer, for an unknown cause. So the zero of these shifts is unsure by about that much, and those from the blank were mostly more negative than the measured ones.", "threshold_shift_of_all_cells_V": {"mean": -0.517, "standard_error": 0.073, "cells": 127, "mean_from_the_stack_with_no_layer": -0.297}, "r2SCAN": {"vacuum_step_hafnia_less_silica_eV": -2.28, "slab_gap_eV": 2.769, "highest_filled_state_shares": {"Si": 0.03, "O": 0.95, "Hf": 0.0, "Y": 0.01, "Po": 0.0}, "lowest_empty_state_shares": {"Si": 0.02, "O": 0.42, "Hf": 0.01, "Y": 0.01, "Po": 0.54}, "threshold_shift_V": 0.34, "largest_force_left_eV_per_angstrom": 0.353, "dopants": {"Po": {"effective_coordination_number": 4.08, "oxygen_bond_angstrom": 2.08, "share_of_its_oxygens_on_Si": 0.44, "share_of_its_oxygens_on_Hf": 0.67}, "Y": {"effective_coordination_number": 4.53, "oxygen_bond_angstrom": 2.236, "share_of_its_oxygens_on_Si": 0.67, "share_of_its_oxygens_on_Hf": 0.44}}, "Si_O_Si_bridges": 41, "oxygens_on_one_Si": 14, "O_O_bonds": 0}, "structure_from_the_learned_potentials": {"cell_angstrom": [10.5, 10.5, 28.0], "elements": "Si O O Si O O O O O O O O O O Si O O O O Si O Si O Si O O O Si O O Si O Si Si O O O O O Si O O Si Si Si Si Si O O O O O O Si Si O O O Si Si Si Si O O O O O O Si Si O O O O O Hf O O Hf Hf O O O Hf Hf O Hf O Hf O O Hf O O O O O O O O O O Hf Hf O Hf O Hf Hf Hf O O Hf O O O O O O O O Hf O O O O O O Hf O O Hf O Hf Hf O Hf O Hf Hf Hf O O O Y O Po O O O O Po O Y O", "tags": "01100000110010110111111101010010011001101110101111100110110000110000011012222112121222122211122222122121112111112111221112112121122211112221212211111111111", "positions_angstrom": [[5.218, 5.362, 8.016], [1.182, 4.282, 12.313], [7.02, 2.328, 10.551], [4.324, 3.213, 6.127], [1.137, 1.319, 5.943], [6.629, 0.207, 6.145], [0.399, 10.289, 8.097], [4.559, 6.758, 7.457], [7.947, 4.643, 9.598], [3.757, 5.016, 12.355], [2.836, 3.386, 5.485], [2.194, 7.564, 6.673], [1.103, 8.307, 9.769], [7.838, 1.337, 8.263], [2.091, 2.346, 9.349], [7.822, 7.22, 8.869], [4.456, 1.588, 6.256], [9.229, 8.987, 9.978], [6.824, 7.019, 14.355], [10.481, 1.116, 11.445], [5.234, 5.508, 9.585], [3.974, 10.218, 9.302], [3.016, 1.026, 9.241], [7.464, 0.05, 16.149], [0.028, 6.51, 5.525], [9.054, 0.916, 10.755], [10.154, 7.907, 7.678], [0.767, 6.963, 10.616], [5.563, 3.87, 5.251], [4.366, 4.037, 7.55], [10.278, 3.619, 12.791], [4.326, 9.26, 6.304], [7.028, 4.199, 5.953], [8.789, 5.856, 8.93], [7.058, 7.771, 11.279], [3.38, 8.829, 8.669], [7.637, 2.713, 6.161], [0.511, 10.174, 12.021], [4.352, 9.859, 10.825], [1.472, 2.885, 6.222], [2.091, 6.043, 10.63], [5.217, 8.257, 16.082], [6.102, 8.399, 14.689], [0.607, 7.782, 6.355], [0.955, 8.852, 12.827], [0.201, 0.11, 6.476], [7.686, 8.465, 10.013], [6.738, 4.597, 12.022], [9.821, 4.287, 14.177], [7.146, 9.666, 14.854], [5.25, 8.728, 13.308], [1.792, 2.91, 7.813], [9.182, 0.542, 6.164], [7.665, 3.81, 10.976], [7.706, 1.002, 9.851], [9.522, 5.233, 7.574], [7.037, 10.0, 9.911], [0.731, 8.721, 14.45], [10.381, 8.952, 8.91], [7.81, 1.194, 6.661], [5.103, 0.162, 6.697], [3.623, 8.076, 7.244], [10.01, 6.182, 9.982], [0.845, 1.804, 10.255], [5.194, 0.178, 8.305], [0.514, 9.245, 5.64], [6.644, 5.122, 7.248], [0.252, 3.848, 5.748], [9.777, 5.136, 5.987], [2.47, 4.661, 11.419], [2.755, 3.508, 10.288], [8.309, 4.967, 5.265], [1.808, 4.778, 17.283], [5.426, 8.454, 20.924], [5.427, 5.735, 20.74], [1.929, 6.99, 22.322], [1.928, 5.736, 20.74], [10.375, 1.779, 18.474], [8.891, 5.942, 18.541], [5.424, 1.734, 22.313], [9.189, 7.016, 16.794], [3.674, 0.441, 22.678], [4.114, 9.835, 18.922], [7.175, 9.572, 21.21], [0.176, 4.327, 21.227], [1.923, 3.21, 20.931], [5.52, 8.597, 18.064], [7.172, 2.882, 22.747], [8.922, 1.734, 22.316], [8.925, 3.213, 20.935], [9.029, 4.409, 16.992], [7.286, 3.22, 17.019], [7.066, 9.716, 19.159], [7.175, 8.136, 22.744], [1.919, 0.486, 20.726], [8.93, 5.741, 20.746], [8.922, 0.488, 20.727], [1.928, 8.456, 20.923], [3.555, 3.499, 15.154], [0.173, 2.881, 22.749], [5.424, 0.484, 20.726], [6.829, 7.031, 18.372], [3.675, 4.324, 21.22], [1.733, 0.708, 18.324], [10.472, 4.53, 19.122], [5.406, 5.549, 18.569], [3.677, 8.138, 22.742], [2.164, 6.264, 18.607], [0.269, 3.509, 17.459], [3.429, 3.42, 17.168], [7.884, 1.599, 16.002], [3.612, 4.584, 19.101], [5.426, 6.988, 22.322], [3.19, 6.721, 14.719], [9.144, 3.715, 11.643], [6.801, 4.416, 15.581], [7.172, 0.44, 22.683], [3.679, 5.693, 22.695], [2.621, 8.836, 12.809], [0.172, 7.087, 18.886], [4.526, 5.27, 16.786], [3.676, 9.573, 21.206], [7.233, 4.566, 18.932], [1.807, 7.482, 17.01], [7.176, 5.693, 22.7], [8.754, 9.878, 16.977], [8.926, 8.459, 20.932], [0.082, 9.766, 19.035], [8.784, 0.488, 18.723], [5.426, 3.209, 20.928], [0.184, 5.694, 22.703], [1.922, 1.734, 22.314], [1.737, 2.221, 16.89], [5.383, 1.092, 18.721], [0.048, 8.459, 17.375], [7.373, 1.862, 18.744], [0.177, 9.575, 21.208], [0.171, 0.44, 22.683], [8.928, 6.991, 22.328], [2.553, 8.509, 15.323], [7.175, 4.327, 21.225], [1.539, 9.898, 16.886], [3.673, 2.882, 22.744], [0.18, 8.137, 22.742], [5.562, 6.258, 11.465], [0.041, 1.998, 12.81], [4.049, 10.304, 12.879], [6.068, 0.034, 17.063], [5.39, 2.887, 17.574], [3.526, 10.175, 14.908], [4.077, 7.164, 18.662], [4.527, 5.185, 14.603], [3.466, 1.784, 18.604], [8.439, 5.692, 14.992], [0.414, 7.494, 12.137]]}, "structure_after_r2SCAN": {"cell_angstrom": [10.5, 10.5, 28.0], "elements": "Si O O Si O O O O O O O O O O Si O O O O Si O Si O Si O O O Si O O Si O Si Si O O O O O Si O O Si Si Si Si Si O O O O O O Si Si O O O Si Si Si Si O O O O O O Si Si O O O O O Hf O O Hf Hf O O O Hf Hf O Hf O Hf O O Hf O O O O O O O O O O Hf Hf O Hf O Hf Hf Hf O O Hf O O O O O O O O Hf O O O O O O Hf O O Hf O Hf Hf O Hf O Hf Hf Hf O O O Y O Po O O O O Po O Y O", "tags": "01100000110010110111111101010010011001101110101111100110110000110000011012222112121222122211122222122121112111112111221112112121122211112221212211111111111", "positions_angstrom": [[5.218, 5.362, 8.016], [1.218, 4.235, 12.342], [7.013, 2.373, 10.581], [4.324, 3.213, 6.127], [1.137, 1.319, 5.943], [6.629, 0.207, 6.145], [0.399, 10.289, 8.097], [4.559, 6.758, 7.457], [8.022, 4.603, 9.662], [3.79, 4.917, 12.092], [2.836, 3.386, 5.485], [2.194, 7.564, 6.673], [1.085, 8.3, 9.791], [7.838, 1.337, 8.263], [2.036, 2.262, 9.29], [7.79, 7.211, 8.858], [4.456, 1.588, 6.256], [9.199, 9.03, 9.93], [6.558, 6.687, 13.86], [10.443, 0.991, 11.376], [5.304, 5.513, 9.586], [3.957, 10.224, 9.264], [2.971, 0.983, 9.122], [7.128, -0.275, 15.67], [0.028, 6.51, 5.525], [8.984, 0.969, 10.757], [10.154, 7.907, 7.678], [0.721, 6.916, 10.552], [5.563, 3.87, 5.251], [4.366, 4.037, 7.55], [10.431, 3.422, 12.871], [4.326, 9.26, 6.304], [7.028, 4.199, 5.953], [8.753, 5.845, 8.897], [7.158, 7.783, 11.293], [3.38, 8.829, 8.669], [7.637, 2.713, 6.161], [0.25, 10.008, 11.956], [4.288, 9.935, 10.803], [1.472, 2.885, 6.222], [2.02, 5.975, 10.549], [4.999, 7.819, 15.654], [5.851, 8.051, 14.277], [0.607, 7.782, 6.355], [0.669, 8.703, 12.775], [0.201, 0.11, 6.476], [7.677, 8.483, 9.983], [6.858, 4.674, 12.109], [10.03, 3.797, 14.423], [6.824, 9.373, 14.343], [4.876, 8.37, 12.981], [1.792, 2.91, 7.813], [9.182, 0.542, 6.164], [7.714, 3.805, 11.042], [7.647, 1.022, 9.844], [9.522, 5.233, 7.574], [6.997, 10.01, 9.93], [0.384, 8.494, 14.366], [10.381, 8.952, 8.91], [7.81, 1.194, 6.661], [5.103, 0.162, 6.697], [3.623, 8.076, 7.244], [9.981, 6.161, 9.912], [0.814, 1.666, 10.199], [5.194, 0.178, 8.305], [0.514, 9.245, 5.64], [6.644, 5.122, 7.248], [0.252, 3.848, 5.748], [9.777, 5.136, 5.987], [2.42, 4.596, 11.3], [2.668, 3.418, 10.233], [8.309, 4.967, 5.265], [1.505, 4.522, 16.63], [5.013, 8.159, 20.383], [5.014, 5.44, 20.198], [1.516, 6.694, 21.78], [1.515, 5.441, 20.198], [9.861, 1.593, 17.72], [8.505, 5.664, 17.961], [5.011, 1.439, 21.772], [8.848, 6.677, 16.185], [3.261, 0.146, 22.136], [3.772, 9.504, 18.4], [6.762, 9.277, 20.669], [-0.237, 4.032, 20.686], [1.51, 2.914, 20.39], [5.211, 8.28, 17.625], [6.76, 2.586, 22.206], [8.51, 1.439, 21.774], [8.513, 2.917, 20.393], [8.5, 4.141, 16.515], [6.847, 2.892, 16.567], [6.7, 9.403, 18.646], [6.762, 7.841, 22.202], [1.506, 0.19, 20.185], [8.517, 5.445, 20.204], [8.51, 0.192, 20.185], [1.515, 8.161, 20.382], [3.205, 3.231, 14.61], [-0.239, 2.586, 22.208], [5.011, 0.188, 20.184], [6.507, 6.712, 17.924], [3.263, 4.029, 20.679], [1.226, 0.519, 17.815], [10.205, 4.311, 18.434], [4.995, 5.306, 18.124], [3.264, 7.842, 22.201], [1.668, 5.89, 18.088], [-0.103, 3.335, 16.561], [3.057, 3.07, 16.65], [7.552, 1.275, 15.574], [3.201, 4.25, 18.577], [5.014, 6.693, 21.781], [2.891, 6.442, 14.403], [9.129, 3.716, 11.923], [6.449, 3.947, 14.957], [6.76, 0.144, 22.141], [3.266, 5.397, 22.153], [2.33, 8.752, 12.802], [-0.305, 6.872, 18.356], [4.295, 4.83, 16.362], [3.264, 9.277, 20.665], [6.76, 4.214, 18.427], [1.442, 7.198, 16.597], [6.764, 5.398, 22.159], [8.403, 9.535, 16.471], [8.514, 8.164, 20.391], [-0.348, 9.56, 18.506], [8.4, 0.261, 18.166], [5.013, 2.913, 20.387], [-0.229, 5.398, 22.162], [1.51, 1.439, 21.773], [1.355, 1.954, 16.31], [4.938, 0.747, 18.164], [-0.348, 8.184, 16.786], [6.894, 1.549, 18.278], [-0.235, 9.279, 20.667], [-0.242, 0.144, 22.142], [8.516, 6.696, 21.787], [2.354, 8.227, 15.065], [6.763, 4.031, 20.684], [1.248, 9.629, 16.503], [3.261, 2.587, 22.202], [-0.232, 7.842, 22.2], [5.598, 6.348, 11.457], [0.181, 1.835, 12.745], [3.866, 10.128, 12.854], [5.737, -0.35, 16.556], [4.952, 2.335, 16.836], [3.44, 9.903, 14.86], [3.67, 6.856, 18.132], [4.245, 4.915, 14.236], [3.015, 1.485, 18.132], [8.038, 5.153, 14.306], [0.249, 7.325, 12.062]]}, "run_times": ["melt and quench of 2 cells with the learned potential PET-MAD, 64 runs (155 atoms): 2,011 to 4,575 s each on 4 vCPUs (AMD EPYC, Intel Xeon).", "r²SCAN relaxation, 128 runs (155 atoms): 317 to 1,698 s each on 16 vCPUs (AMD EPYC, Intel Xeon).", "HSE06 single point, 4 runs (155 atoms): 602 to 861 s each on 16 vCPUs (AMD EPYC)."]}